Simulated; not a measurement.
{"series": "Scattering at CoSi2(111), ending in Si that lies 0.77 Å above the next layer, of Co, with one point defect in a cell", "what_changes": "the defect", "about": "These values are gathered from the members' own records, and the series may have further members that aren't given here. A pair of members is compared in the methods that have both. The methods disagree on it if two put it in opposite orders, each by more than any stated margin, and it's otherwise too close to tell if one is within that margin. Signs are counted likewise. A percentage is null where the mean size is within the margin. Agreement between methods doesn't show that they're right.", "quantities": [{"quantity": "drift_lost", "methods_and_checks": ["Plane-wave PAW DFT in the DFT code gave the probabilities with which the face reflects each Bloch state at the Fermi level of a half-infinite crystal into each other one. Boltzmann's equation then gave what that costs a current along the face, with the crystal's own band velocities and one mean free path for all states. Nothing is fitted. Structures were relaxed in r²SCAN (with rVV10 under a sheet), in cells about 1 nm wide, but for steps and ordered layers. A learned potential first relaxed any defects and roughness, and annealed or melted any cover that was laid at random, which may have ordered. All methods share those structures. Faces and their endings were chosen by their geometry, and not by their energies. drift_lost is 0 for a face that keeps every electron's velocity along it, and 1 for a diffuse one, and it passes 1 where electrons are turned back. One minus it is the specularity that gives a thick film the same resistivity under Fuchs' boundary condition on this crystal's own Fermi surface. That isn't the one that the free-electron formula would fit, nor the share that keeps its wavevector. The added resistivity times the thickness is for one such face on a film that is much thicker than the mean free path, and doesn't depend on that path. Both are means over the current's directions in the face, unless one is named. A point defect's cross-section is the rise in drift_lost over the flat bare face's, times the area for each defect. The atoms are frozen. Left out are roughness on scales beyond the cell, any conduction by surface states or by a covering layer itself, collisions while an electron lingers at the face, and a thin film's own quantised bands. This method missed its lab check. The main method differed from 14 measured rises in resistivity of thin single-crystal films, of 6 elemental metals, by a factor of 1.8 on average (all too low), with a guessed roughness or cover and the other face diffuse. In the one magnet it was over fourfold too low. It differed from 12 measured effects of covering or roughening a face by a factor of 2.0 on average, and on differences between one metal's covers did hardly better than predicting none. Nearly all of those measurements are from one laboratory. No compound has a firm check. Earlier calculations of scattering at faces missed too. For adsorbates in eight small cells, a cutoff of 570 eV, a thicker slab and a denser self-consistent mesh each moved drift_lost by at most 1.5%, four times the summed k-points by at most 3% (but one bare face's by 7%), and a deeper and finer relaxation by at most 6%. Cells 1.5 times as wide moved it by at most 3% for four rough faces and by +13% for an oxidised one, and raised four lone adsorbates' cross-sections by 0 to 23%. A smearing of 0.2 eV can itself change a face's reflections. Quantum wave packets, in tight-binding models fitted to DFT, were run on wide unrelaxed films 4 to 10 nm thick, with a lifetime of 15 fs. Their rise over the bulk's resistivity was the following multiple of this model's for the same finite film: 1.07 to 1.4 for rough Cu(111) and Cu(100), 1.4 to 1.6 for rough Rh(111), 1.6 to 2.4 for rough Mo(100), 0.8 to 0.9 for flat Cu(111), 1.2 to 1.3 for flat Rh(111), and 1.6 to 1.9 for flat Mo(100). On flat Cu(100) they gave a rise of 2 to 4%, where this model gives under 0.5%."], "members": [{"member": "flat and bare", "r²SCAN": 0.314, "PBEsol": 0.334, "LAK": 0.298}, {"member": "one adsorbed Al in the cell", "note": "It has one in each 147 Å².", "r²SCAN": 0.399, "PBEsol": 0.416, "LAK": 0.379}, {"member": "one adsorbed C in the cell", "note": "It has one in each 147 Å².", "r²SCAN": 0.533, "PBEsol": 0.543, "LAK": 0.525}, {"member": "one adsorbed Cl in the cell", "note": "It has one in each 147 Å².", "r²SCAN": 0.496, "PBEsol": 0.502, "LAK": 0.486}, {"member": "one adsorbed Co in the cell", "note": "It has one in each 147 Å². Its own record has a doubt.", "r²SCAN": 0.638, "PBEsol": 0.646, "LAK": 0.624}, {"member": "one adsorbed F in the cell", "note": "It has one in each 147 Å².", "r²SCAN": 0.428, "PBEsol": 0.436, "LAK": 0.424}, {"member": "one adsorbed H in the cell", "note": "It has one in each 147 Å².", "r²SCAN": 0.367, "PBEsol": 0.384, "LAK": 0.35}, {"member": "one adsorbed N in the cell", "note": "It has one in each 147 Å².", "r²SCAN": 0.736, "PBEsol": 0.742, "LAK": 0.729}, {"member": "one adsorbed O in the cell", "note": "It has one in each 147 Å².", "r²SCAN": 0.606, "PBEsol": 0.616, "LAK": 0.582}, {"member": "one adsorbed Ru in the cell", "note": "It has one in each 147 Å².", "r²SCAN": 0.705, "PBEsol": 0.707, "LAK": 0.694}, {"member": "one adsorbed S in the cell", "note": "It has one in each 147 Å².", "r²SCAN": 0.571, "PBEsol": 0.582, "LAK": 0.555}, {"member": "one adsorbed Si in the cell", "note": "It has one in each 147 Å².", "r²SCAN": 0.473, "PBEsol": 0.497, "LAK": 0.456}, {"member": "one adsorbed Ta in the cell", "note": "It has one in each 147 Å².", "r²SCAN": 0.649, "PBEsol": 0.67, "LAK": 0.628}, {"member": "one adsorbed Ti in the cell", "note": "It has one in each 147 Å².", "r²SCAN": 0.582, "PBEsol": 0.603, "LAK": 0.561}, {"member": "one of its outermost Co atoms missing from the cell", "note": "It has one in each 147 Å².", "r²SCAN": 0.644, "PBEsol": 0.644, "LAK": 0.646}, {"member": "one of its outermost Si atoms missing from the cell", "note": "It has one in each 147 Å².", "r²SCAN": 0.704, "PBEsol": 0.728, "LAK": 0.687}], "agreement": {"margin": 0.02, "all methods": {"on_each_member's_sign": {"agree": 16, "disagree": 0}, "on_each_pair's_order": {"agree": 111, "disagree": 0, "too_close_to_tell": 9}}, "PBEsol against r²SCAN": {"on_each_member's_sign": {"agree": 16, "disagree": 0}, "on_each_pair's_order": {"agree": 111, "disagree": 0, "too_close_to_tell": 9}, "mean_difference": 0.0128, "mean_absolute_difference_as_percent_of_the_mean_size": 2.3, "mean_absolute_difference_in_changes_between_members_as_percent_of_their_mean_size": 6.0}, "LAK against r²SCAN": {"on_each_member's_sign": {"agree": 16, "disagree": 0}, "on_each_pair's_order": {"agree": 115, "disagree": 0, "too_close_to_tell": 5}, "mean_difference": -0.0138, "mean_absolute_difference_as_percent_of_the_mean_size": 2.5, "mean_absolute_difference_in_changes_between_members_as_percent_of_their_mean_size": 5.3}}}]}